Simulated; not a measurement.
{"formula": "SiC", "space_group": "P6_3mc", "property": "point defect", "of": {"defect": "interstitial Li"}, "method": {"name": "HSE06 supercell at one k-point, with the atoms held where r²SCAN left them after a search in PBEsol, and corrected for its size", "program": "VASP 6.6.1, with our DFT code for the band gap and the permittivities, and pydefect 0.10.1 for the correction", "known_error": "This sort of defect wasn't checked systematically, but donors' levels deeper than 0.1 eV were 0.3 eV from measured ones on average, and anion vacancies' 0.5 eV."}, "notes": ["Charges from +1 to −1 were calculated, in a supercell of 288 atoms whose images lie 9.2 Å apart. There, at one mean-value k-point, away from Γ, VASP relaxed nine defect structures with PBEsol, and then, with r²SCAN, the best at each charge that the defect held. A relaxation stops, often at its first step in the second functional, once it is predicted to gain under 4 meV more in the first or 8 meV in the second, and that gain is counted. One that runs out of steps may have up to 50 meV left. The size correction (after Kumagai and Oba) uses a static permittivity of 9.8 to 10.3 by axis.", "Only its likeliest places were calculated, so a lower one may have been missed.", "The remaining notes are on the crystal's structure and ground state.", "The gap in r²SCAN is typically 20 to 30% too narrow, by our tests."], "caution": "Some of these results are doubtful; see the notes after them.", "values": {"stable_charges": null, "transition_levels": null}, "structure": {"cell": {"a": 3.078, "c": 40.289}, "sites": [["Si", "2a", 0, 0, 0], ["Si", "2a", 0, 0, 0.125], ["Si", "2a", 0, 0, 0.2501], ["Si", "2b", "1/3", "2/3", 0.0625], ["Si", "2b", "1/3", "2/3", 0.3125], ["Si", "2b", "1/3", "2/3", 0.4376], ["Si", "2b", "1/3", "2/3", 0.6876], ["Si", "2b", "1/3", "2/3", 0.8751], ["C", "2a", 0, 0, 0.0469], ["C", "2a", 0, 0, 0.1719], ["C", "2a", 0, 0, 0.297], ["C", "2b", "1/3", "2/3", 0.1095], ["C", "2b", "1/3", "2/3", 0.3594], ["C", "2b", "1/3", "2/3", 0.4844], ["C", "2b", "1/3", "2/3", 0.7346], ["C", "2b", "1/3", "2/3", 0.9221]], "relaxed_in": "r²SCAN", "starting_structure": "a calculated one from the Materials Project"}, "ground_state": {"method": "r²SCAN", "program": "our DFT code", "energy_above_hull_meV_per_atom": 0, "magnetic_order": "none"}, "notes_on_the_results": {"notes": ["VASP then ran HSE06 on two of the defect's structures and on the perfect cell, with the atoms held. Those are the states that were stable in r²SCAN or might become so, and the hybrid hasn't tested any other charge. The valence-band top is the perfect cell's highest level, moved by r²SCAN's step from its k-point to the true top, and the gap of 2.9 eV is HSE06's by our DFT code.", "Its levels in HSE06 aren't settled, since not every run finished soundly.", "Counting from the valence-band top, the study from r²SCAN's energies, in the same gap, has (+1/0) shallow, about 0.07 eV from the conduction-band bottom by a hydrogen-like model.", "These further numbers aren't settled. HSE06 has only a state at a charge of +1, and so no level.", "The remaining notes are on the crystal's structure and ground state.", "One structure of this formula that might lie lower, SiC (a second form in space group R3m, with 98 atoms in its primitive cell), went uncalculated, so the energy above the hull may be too low."]}, "run_times": {"this_property": ["Our DFT code, r²SCAN single point (32 atoms, 64 k-points): 8 s on 4 vCPUs (AMD EPYC).", "Our DFT code, HSE06 single point (32 atoms, 64 k-points): 62 s on 16 vCPUs (AMD EPYC).", "Our DFT code, r²SCAN single point with band energies (32 atoms, 100 k-points, bands at 4 k-points): 11 s on 4 vCPUs (AMD EPYC).", "Our DFT code, r²SCAN DFPT Γ-point phonons, permittivity and Born charges with their ground state (32 atoms, 64 k-points, further k-points of its own for the field's response): 94 s on 16 vCPUs (AMD EPYC).", "pydefect, finite-size charge corrections, 10 runs: 3 to 6 s each on 4 vCPUs, summing to 43 s.", "Its runs, timed or not, include those on the perfect crystal, and the semilocal search for the defect's structures."]}}